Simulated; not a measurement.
{"formula": "SrMnZrN3", "space_group": "P2_1/m", "property": "band gap and magnetic moments under pressure", "method": {"name": "r²SCAN, from cells of slightly less and more volume with the shape and atoms relaxed, at 0 K", "program": "dft", "known_error": "In our tests of r²SCAN on nine mostly stiff crystals without moments, the gap's dE/d ln V was on average 1.0 eV from the measured one and its dE/dP 7 meV per GPa, though a soft crystal's error per GPa can be many times that, and those tests say nothing of a magnet's slopes."}, "notes": ["The remaining notes are on the crystal's structure and ground state.", "r²SCAN can choose the wrong magnetic order, or give one to a crystal that really has none."], "caution": "Some of these results are doubtful; see the notes after them.", "values": {"gap_slope_with_pressure_meV_per_GPa": -62.0, "gap_slope_with_log_volume_eV": 4.06, "least_direct_gap_slope_with_log_volume_eV": 0.64, "log_moment_slope_with_log_volume": 0.81, "hydrostatic_bulk_modulus_GPa": 65.4}, "structure": {"cell": {"a": 7.063, "b": 3.457, "c": 7.799, "beta": 103.68}, "sites": [["Sr", "2e", 0.1831, 0.25, 0.1943], ["Mn", "2e", 0.0874, 0.25, 0.6041], ["Zr", "2e", 0.6532, 0.25, 0.1405], ["N", "2e", 0.1306, 0.25, 0.8536], ["N", "2e", 0.5574, 0.25, 0.8638], ["N", "2e", 0.8343, 0.25, 0.4409]], "relaxed_in": "r²SCAN", "starting_structure": "a calculated one from the Alexandria database"}, "ground_state": {"method": "r²SCAN", "program": "dft", "energy_above_hull_meV_per_atom": 86, "band_gap_eV": 0.26, "magnetic_order": "antiferromagnetic"}, "notes_on_the_results": {"notes": ["With 1% less and more volume (steps of 0.01 in ln V), and the shape and atoms relaxed, in the same magnetic order, the pressure changes by +0.69 and −0.61 GPa, which is a bulk modulus of 65.4 GPa. Each 1% of volume changes a by 0.08%, b by 0.22% and c by 0.80%, and the angles too.", "The r²SCAN gap changes by −39 meV when squeezed and by +42 meV when stretched, so dE/d ln V is 4.06 eV and dE/dP is −62.0 meV per GPa.", "The least direct gap changes by −6 meV when squeezed and by +7 meV when stretched, so its dE/d ln V is 0.64 eV and its dE/dP is −9.8 meV per GPa.", "The integral of the spin density's size, which is 0.57 μB per atom, changes by −0.81% when squeezed and by +0.82% when stretched, so d ln m/d ln V is 0.81.", "A slope of under 1 eV in the volume is within the method's error, so even its sign is unsure.", "The remaining notes are on the crystal's structure and ground state.", "Calculated moments can open a gap as narrow as this crystal's in one that is really a metal, as r²SCAN's do in TaSe₂, though a real gap may also be wider."]}, "run_times": {"this_property": ["r²SCAN relaxation in a fixed cell, 7 runs (12 atoms, 210 k-points, spin-polarised): from 28 s (3 steps) to 55 s (6 steps) on 16 vCPUs (AMD EPYC), summing to 4.6 min.", "r²SCAN single point with band energies, 3 runs (12 atoms, 210 k-points, bands at 211 k-points, spin-polarised): 26 to 28 s each on 16 vCPUs (AMD EPYC), summing to 80 s.", "Together these used 94 vCPU-minutes."]}}